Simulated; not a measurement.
{"formula": "BaI2", "space_group": "Pnma", "property": "Bader charges", "method": {"name": "r²SCAN+rVV10, with Bader's analysis of the density", "program": "our DFT code", "known_error": "In our tests on over 100 crystals, our DFT code's and VASP's mean charges of an element differed by 0.01 e in the median, and by about 0.3 e at most, in perchlorates, where our DFT code's match a calculation with all the electrons."}, "notes": ["A Bader charge is not an oxidation state: in a salt it's usually smaller, and in an alloy it also counts how the atoms share the space.", "Our own script averages the atoms' charges, and gives any maximum of the density on a bond between two like atoms of a non-metal or metalloid to those atoms.", "The values leave out spin–orbit coupling.", "The remaining notes are on the crystal's structure and ground state.", "The gap of a halide in r²SCAN+rVV10 is typically 25 to 35% too narrow, by our tests.", "With spin–orbit coupling a gap in r²SCAN+rVV10 is usually too narrow, so it needn't be nearer the real one than the gap without."], "values": {"mean_charges_e": {"Ba": 1.52, "I": -0.76}, "mean_basin_volumes_Å3": {"Ba": 28.8, "I": 48.2}}, "structure": {"cell": {"a": 8.886, "b": 5.272, "c": 10.692}, "sites": [["Ba", "4c", 0.2493, 0.25, 0.1213], ["I", "4c", 0.027, 0.25, 0.8316], ["I", "4c", 0.1439, 0.25, 0.431]], "relaxed_in": "r²SCAN+rVV10", "starting_structure": "a measured one from the Crystallography Open Database"}, "ground_state": {"method": "r²SCAN+rVV10", "program": "our DFT code", "energy_above_hull_meV_per_atom": 0, "magnetic_order": "none"}, "run_times": {"this_property": ["Our DFT code, r²SCAN+rVV10 single point with Bader charges (12 atoms, 90 k-points): 24 s on 4 vCPUs (AMD EPYC)."]}}